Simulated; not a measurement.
{"material": "amorphous Zr₇₀Ti₃₀ oxide", "family": "amorphous high-κ oxides", "design": {"base": "Zr", "second": "Ti", "second_percent": 30, "third": null, "third_percent": 0, "fourth": null, "fourth_percent": 0, "nitrogen": 0}, "nominal_atomic_percent": {"O": 66.67, "Ti": 10.0, "Zr": 23.33}, "method": "One cell of this glass, which learned potentials quenched from the melt and DFT then relaxed. One cell's values scatter about the glass's. Springs kept the hot anions from pairing. So fast a quench leaves more disorder than a real glass has, and the composition may really crystallise or unmix. VASP then calculated the cells in r²SCAN+rVV10 at one k-point, without spin. A cell counts as relaxed if no force is over 0.15 eV/Å. A learned potential proposes how the ions follow a strain or a field, and directions in which it slides are pinned. That can leave one cell's modulus a fifth too high. The moduli are Voigt's averages, an upper bound. Neighbours are counted within 1.32 times the cation's usual distance to its three nearest anions, and their means are over the cations. The mean bond length averages each kind of bond's median. The formation energy is from the elements' crystals and molecules, whose runs had their own cutoff and k-meshes, with no correction. The electrons' responses are plain r²SCAN's. The spectrum is of independent electrons on a finer mesh, with the empty bands raised by HSE06's shift. Tauc's line is fitted where α is 30,000 to 200,000 per cm, and no gap is given where it ends well below the cells' lowest transitions. The index is at 633 nm, from ε∞ in a finite field, with that spectrum's dispersion.", "check_against_measurements": {"summary": "Against measurements on dense films and bulk glasses of oxides and oxynitrides, this method's mean error, and its root-mean-square error in a change, were: density 1% low and 5% (45 cases); Young's modulus 18% low and 21% (29 cases); index 1% high and 3% (34 cases); dielectric constant κ 3% low and 37% (76 cases); Tauc gap 13% low and 23% (31 cases, and 1 with no value). Over amorphous materials of all sorts, they were 1% high and 2% for 50 bond lengths, and 1% high and 13% for 53 coordination numbers. No formation energy or thermal conductivity was compared.", "properties": {"density": {"bar": "met", "least_change_taken_as_resolved": "12%"}, "Young's modulus": {"bar": "missed, with an error in a change of 21% (23% among films), against a bar of 11% and 64% for predicting no change", "least_change_taken_as_resolved": "26%"}, "refractive index": {"bar": "missed, with an error in a change of 4.1% among films, against a bar of 3.5% and 19% for predicting no change", "least_change_taken_as_resolved": "7%"}, "dielectric constant κ": {"bar": "missed, with an error in a change of 37% (45% among films), against a bar of 15% and 90% for predicting no change", "least_change_taken_as_resolved": "57%"}, "Tauc gap": {"bar": "missed, with an error in a change of 23%, against a bar of 9% and 39% for predicting no change", "least_change_taken_as_resolved": "26%"}, "mean bond length": {"bar": "missed, with an error in a change of 2.7% among films, against a bar of 2% and 22% for predicting no change", "least_change_taken_as_resolved": "4%"}, "mean coordination number": {"bar": "missed, with an error in a change of 13% (15% among films), against a bar of 10% and 69% for predicting no change", "least_change_taken_as_resolved": "17%"}}}, "known_limit": "In the comparison with measurements, five of nine films with much La or Zr had a calculated κ of 1.6 to 1.8 times the measured one, though two of LaLuO₃ had a third too little. So a rise in κ that comes from adding either may not be real.", "atoms_in_the_cell": {"O": 68, "Ti": 10, "Zr": 24}, "density_g_per_cm3": 5.142, "youngs_modulus_gpa": 145.137, "mean_coordination": 6.382, "mean_bond_length_angstrom": 2.093, "formation_energy_ev_per_atom": -3.559, "static_dielectric_constant": 26.61, "refractive_index": 2.273, "tauc_gap_ev": 4.267, "bulk_modulus_gpa": 136.511, "shear_modulus_gpa": 54.86, "electronic_dielectric_constant": 4.948, "hse06_gap_between_levels_at_gamma_ev": 4.43, "failures": [], "structure_from_the_learned_potential": {"cubic_cell_side_angstrom": 10.682, "positions_angstrom": {"O": [[6.213, 1.67, 8.773], [9.234, 3.762, 6.477], [1.249, 4.776, 5.905], [7.105, 9.642, 5.405], [0.872, 1.19, 2.551], [6.794, 6.194, 1.853], [8.986, 1.235, 8.154], [10.514, 2.75, 4.169], [7.374, 1.782, 6.001], [8.158, 7.496, 4.293], [0.293, 7.467, 5.229], [5.846, 8.399, 3.542], [4.65, 8.642, 5.887], [7.89, 6.718, 9.648], [8.53, 2.304, 2.603], [10.574, 6.845, 2.449], [2.194, 1.875, 4.992], [2.741, 4.965, 7.989], [8.138, 6.317, 6.859], [8.229, 8.432, 1.595], [3.12, 8.92, 3.531], [0.284, 1.432, 6.402], [2.229, 7.258, 1.712], [9.171, 0.437, 4.65], [2.083, 5.085, 10.449], [2.679, 7.928, 9.531], [7.475, 4.672, 3.909], [0.902, 4.26, 2.159], [7.451, 4.164, 9.355], [1.09, 9.887, 4.858], [6.797, 1.335, 0.376], [3.654, 3.938, 4.972], [3.81, 2.252, 7.684], [2.126, 10.366, 7.326], [5.814, 2.645, 3.581], [3.968, 0.679, 3.098], [1.032, 9.283, 0.793], [10.111, 9.422, 2.896], [2.448, 6.345, 4.134], [6.539, 9.619, 10.399], [3.08, 2.992, 2.755], [1.533, 2.443, 0.302], [9.291, 4.678, 1.299], [2.431, 7.412, 7.078], [4.788, 1.063, 5.571], [9.799, 5.109, 4.325], [6.516, 7.862, 7.571], [4.516, 9.996, 8.446], [9.588, 9.467, 6.799], [4.927, 4.323, 9.443], [5.293, 6.983, 9.513], [4.153, 5.442, 1.978], [7.483, 10.044, 7.99], [6.67, 0.129, 2.965], [3.38, 10.431, 0.442], [10.555, 7.359, 7.82], [9.219, 9.214, 9.815], [1.493, 2.413, 8.377], [5.164, 6.104, 4.409], [0.035, 6.504, 10.479], [9.754, 2.985, 10.072], [4.213, 2.162, 10.634], [4.566, 8.172, 1.111], [4.929, 6.246, 6.911], [6.353, 3.542, 1.26], [6.044, 3.899, 6.971], [9.506, 0.513, 0.709], [10.493, 4.876, 8.372]], "Ti": [[2.784, 8.645, 0.482], [8.213, 0.158, 6.475], [6.077, 3.148, 10.174], [6.873, 1.806, 2.21], [1.038, 5.866, 1.238], [0.297, 0.874, 4.492], [5.666, 2.226, 7.03], [2.229, 1.405, 6.919], [4.024, 2.199, 4.244], [9.925, 9.412, 0.958]], "Zr": [[8.12, 9.437, 3.528], [4.88, 9.986, 4.329], [6.448, 7.687, 0.44], [8.673, 6.101, 2.86], [9.193, 5.071, 10.041], [1.468, 6.293, 8.813], [2.949, 3.45, 9.462], [5.031, 0.265, 10.01], [1.113, 8.186, 3.527], [8.548, 3.161, 4.696], [6.379, 7.442, 5.495], [8.145, 0.34, 9.739], [10.36, 2.622, 1.309], [5.651, 4.621, 2.864], [6.353, 5.656, 8.289], [4.339, 8.121, 7.946], [3.227, 5.655, 5.956], [8.504, 8.198, 8.127], [10.06, 5.75, 6.218], [2.648, 1.385, 1.574], [0.855, 8.891, 6.657], [1.538, 3.89, 4.078], [4.093, 7.177, 2.949], [10.246, 2.748, 7.933]]}}, "structure_relaxed_by_dft": {"cubic_cell_side_angstrom": 10.665, "positions_angstrom": {"O": [[6.227, 1.68, 8.772], [9.224, 3.741, 6.434], [1.231, 4.766, 5.902], [7.079, 9.624, 5.4], [0.884, 1.19, 2.539], [6.763, 6.187, 1.867], [8.98, 1.24, 8.107], [10.486, 2.739, 4.156], [7.34, 1.766, 5.985], [8.17, 7.483, 4.298], [0.293, 7.452, 5.218], [5.857, 8.374, 3.532], [4.645, 8.611, 5.876], [7.885, 6.712, 9.637], [8.493, 2.292, 2.589], [10.561, 6.846, 2.41], [2.187, 1.855, 4.985], [2.728, 4.942, 7.961], [8.09, 6.293, 6.825], [8.22, 8.407, 1.603], [3.122, 8.915, 3.528], [0.301, 1.407, 6.384], [2.243, 7.267, 1.707], [9.153, 0.445, 4.648], [2.098, 5.086, 10.423], [2.676, 7.918, 9.516], [7.463, 4.692, 3.933], [0.892, 4.266, 2.129], [7.427, 4.154, 9.375], [1.088, 9.866, 4.841], [6.799, 1.348, 0.384], [3.651, 3.918, 4.992], [3.824, 2.22, 7.705], [2.151, 10.318, 7.314], [5.821, 2.644, 3.635], [3.98, 0.695, 3.075], [1.044, 9.297, 0.81], [10.093, 9.419, 2.891], [2.414, 6.301, 4.097], [6.553, 9.618, 10.394], [3.069, 3.002, 2.766], [1.531, 2.447, 0.292], [9.225, 4.647, 1.299], [2.414, 7.394, 7.064], [4.743, 1.042, 5.579], [9.809, 5.095, 4.28], [6.501, 7.859, 7.569], [4.552, 9.996, 8.416], [9.548, 9.433, 6.76], [4.905, 4.326, 9.423], [5.277, 6.983, 9.506], [4.136, 5.433, 1.983], [7.479, 10.034, 7.991], [6.646, 0.125, 2.98], [3.395, 10.424, 0.429], [10.52, 7.344, 7.804], [9.213, 9.213, 9.811], [1.511, 2.392, 8.341], [5.125, 6.097, 4.43], [0.049, 6.474, 10.455], [9.753, 2.98, 10.036], [4.214, 2.167, 10.634], [4.562, 8.166, 1.111], [4.915, 6.226, 6.921], [6.299, 3.527, 1.298], [6.046, 3.887, 6.96], [9.496, 0.539, 0.715], [10.468, 4.87, 8.336]], "Ti": [[2.789, 8.647, 0.476], [8.185, 0.148, 6.457], [6.052, 3.157, 10.185], [6.832, 1.795, 2.218], [1.087, 5.862, 1.223], [0.31, 0.875, 4.472], [5.649, 2.216, 7.028], [2.257, 1.377, 6.896], [4.007, 2.197, 4.247], [9.919, 9.418, 0.967]], "Zr": [[8.098, 9.408, 3.524], [4.879, 9.965, 4.325], [6.44, 7.68, 0.444], [8.665, 6.091, 2.839], [9.179, 5.056, 10.023], [1.461, 6.283, 8.787], [2.944, 3.447, 9.442], [5.047, 0.277, 9.988], [1.11, 8.166, 3.511], [8.501, 3.123, 4.675], [6.391, 7.41, 5.496], [8.155, 0.374, 9.715], [10.337, 2.613, 1.301], [5.63, 4.617, 2.906], [6.336, 5.65, 8.283], [4.326, 8.126, 7.922], [3.22, 5.645, 5.947], [8.483, 8.193, 8.133], [10.021, 5.743, 6.184], [2.664, 1.396, 1.557], [0.839, 8.877, 6.642], [1.508, 3.916, 4.063], [4.091, 7.168, 2.942], [10.25, 2.746, 7.891]]}}, "run_times": ["melt and quench on the learned potential PET-MAD-S 1.6 (with VASP's single points, to correct its pressure), 6 runs (99 to 102 atoms): 5,147 to 8,350 s each on 4 vCPUs (AMD EPYC, Intel Xeon).", "r²SCAN+rVV10 relaxation in VASP, 6 runs (99 to 102 atoms): 471 to 977 s each on 16 vCPUs (AMD EPYC, Intel Xeon).", "r²SCAN response to a field in VASP, 4 runs (99 to 102 atoms): 1,014 to 2,519 s each on 16 vCPUs (AMD EPYC, Intel Xeon).", "r²SCAN+rVV10 force constants in VASP, 4 runs (99 to 102 atoms): 714 to 837 s each on 16 vCPUs (AMD EPYC).", "r²SCAN+rVV10 elastic constants in VASP, 6 runs (99 to 102 atoms): 895 to 1,603 s each on 16 vCPUs (AMD EPYC, Intel Xeon).", "HSE06 levels in VASP, 4 runs (99 to 102 atoms): 207 to 329 s each on 16 vCPUs (AMD EPYC, Intel Xeon).", "r²SCAN optical spectrum in VASP, 4 runs (99 to 102 atoms): 570 to 975 s each on 16 vCPUs (AMD EPYC, Intel Xeon)."]}